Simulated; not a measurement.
{"formula": "C10H12AgN3O6", "space_group": "P-1", "property": "spin–orbit splittings at the band edges", "method": {"name": "r²SCAN with spin–orbit coupling", "program": "dft", "known_error": "In our tests on 11 semiconductors with no atom heavier than tellurium, r²SCAN's split-off energies were typically 5% under the measured ones (in Carrier and Wei, arXiv:cond-mat/0403409), while its gaps are usually too narrow, and its spin splittings have had only one test against measurement (Sakano et al., arXiv:1205.3005)."}, "notes": ["The bands, and so the gap, were made self-consistent with spin–orbit coupling, with no atom moved.", "The crystal has an inversion, which with time reversal keeps every level twofold, so no band's spins are split.", "Coordinates of k are in the reciprocal axes of the conventional cell.", "The remaining notes are on the crystal's structure and ground state.", "r²SCAN+rVV10 puts Cu's and Ag's filled d levels too high, so such a compound's gap is typically 0.6 to 1.1 eV too narrow, and can close."], "values": {"r²SCAN_gap_without_the_coupling_eV": 2.66, "r²SCAN_gap_with_the_coupling_eV": 2.64, "valence_top_at": "zone-boundary point k = (0, 0.5, 0)", "conduction_bottom_at": "zone-boundary point k = (0, 0.5, 0.5)", "valence_spin_splitting_meV": 0, "valence_spin_splitting_coefficient_α_eV_Å": 0, "conduction_spin_splitting_meV": 0, "conduction_spin_splitting_coefficient_α_eV_Å": 0}, "structure": {"cell": {"a": 7.751, "b": 8.441, "c": 10.298, "alpha": 80.69, "beta": 70.34, "gamma": 73.93}, "sites": [["Ag", "2i", 0.1939, 0.0381, 0.4413], ["C", "2i", 0.0233, 0.6699, 0.6964], ["C", "2i", 0.0223, 0.1957, 0.0676], ["C", "2i", 0.0921, 0.6467, 0.9097], ["C", "2i", 0.1075, 0.1097, 0.1654], ["C", "2i", 0.1121, 0.5763, 0.7906], ["C", "2i", 0.3389, 0.9492, 0.6926], ["C", "2i", 0.438, 0.8561, 0.7817], ["C", "2i", 0.4415, 0.356, 0.3763], ["C", "2i", 0.457, 0.7437, 0.5405], ["C", "2i", 0.4513, 0.3015, 0.2535], ["O", "2i", 0.0711, 0.3001, 0.615], ["O", "2i", 0.1583, 0.6649, 0.191], ["O", "2i", 0.1985, 0.7466, 0.3659], ["O", "2i", 0.2187, 0.4212, 0.7668], ["O", "2i", 0.4202, 0.924, 0.8955], ["O", "2i", 0.4649, 0.3156, 0.9365], ["N", "2i", 0.082, 0.1761, 0.2824], ["N", "2i", 0.0971, 0.7039, 0.3133], ["N", "2i", 0.347, 0.8936, 0.576], ["H", "2i", 0.0388, 0.6212, 0.6008], ["H", "2i", 0.0453, 0.1392, 0.9741], ["H", "2i", 0.1628, 0.5776, 0.9831], ["H", "2i", 0.1732, 0.373, 0.7062], ["H", "2i", 0.1977, -0.0136, 0.1512], ["H", "2i", 0.2503, 0.0712, 0.7177], ["H", "2i", 0.3557, 0.4768, 0.4077], ["H", "2i", 0.3751, 0.3776, 0.1856], ["H", "2i", 0.3901, 0.3209, 0.8763], ["H", "2i", 0.4117, 0.6696, 0.123], ["H", "2i", 0.4802, 0.8403, 0.9581], ["H", "2i", 0.4608, 0.7046, 0.4443]], "relaxed_in": "r²SCAN+rVV10", "starting_structure": "a measured one from the Crystallography Open Database"}, "ground_state": {"method": "r²SCAN+rVV10", "program": "dft", "energy_above_hull_meV_per_atom": 343, "magnetic_order": "none"}, "notes_on_the_results": {"notes": ["Without the coupling, neither edge is a threefold level that lies clear of the other bands, so no split-off energy is given.", "The remaining notes are on the crystal's structure and ground state.", "Its volume ends 8% smaller than in the measured structure from which it began. The calculation leaves out thermal and zero-point expansion."]}, "run_times": {"this_property": ["r²SCAN single point, 2 runs (64 atoms): 15 s (18 k-points) and 27 s (75 k-points) on 16 vCPUs (Intel Xeon).", "r²SCAN single point with band energies, 2 runs (64 atoms, 18 k-points): 18 s (bands at 94 k-points) and 29 s (bands at 45 k-points) on 16 vCPUs.", "r²SCAN+SOC single point with band energies (64 atoms, 18 k-points, with a search for the band edges over many further k-points): 43 s on 16 vCPUs (Intel Xeon).", "Together these used 35 vCPU-minutes."]}}